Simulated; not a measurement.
{"formula": "AlP", "space_group": "F-43m", "property": "shifts of the vibrations at Γ with pressure", "method": {"name": "harmonic modes at Γ, from force constants by perturbation theory in r²SCAN, in cells with 2% less and more volume, with the shape and atoms relaxed", "program": "The DFT code, with our own scripts for the modes and their slopes", "known_error": "In our tests on 14 insulators without moments, half of 62 measured slopes, all under 10 cm⁻¹ per GPa, were met within 0.4, and nine in ten within 1.1."}, "notes": ["A Grüneisen parameter is −d ln ν/d ln V, and a slope is that times the frequency over the bulk modulus, both at zero pressure and 0 K.", "Polar modes are taken at their transverse frequencies.", "In our tests, two codes' Grüneisen parameters differed by up to 0.15 for lines above 170 cm⁻¹, and mostly by up to 0.4 for those from 90 to 150, and none under 90 was compared.", "The remaining notes are on the crystal's structure and ground state.", "The gap in r²SCAN is typically 20 to 30% too narrow, by our tests."], "values": {"highest_mode_slope_cm-1_per_GPa": 5.9, "highest_mode_gruneisen_parameter": 1.22, "least_gruneisen_parameter_of_modes_from_50_cm-1": 1.22, "modes": [{"frequency_cm-1": 439, "symmetry": "T2", "allowed_in": "Raman and infrared", "gruneisen_parameter": 1.22, "slope_cm-1_per_GPa": 5.9, "kinetic_energy_and_motion": "Al 53%, P 47%"}], "bulk_modulus_GPa": 90}, "measured": ["Measured: bulk modulus 95 GPa."], "structure": {"cell": {"a": 5.479}, "sites": [["Al", "4a", 0, 0, 0], ["P", "4c", 0.25, 0.25, 0.25]], "relaxed_in": "r²SCAN", "starting_structure": "a measured one from the Crystallography Open Database"}, "ground_state": {"method": "r²SCAN", "program": "dft", "energy_above_hull_meV_per_atom": 0, "magnetic_order": "none"}, "notes_on_the_results": {"notes": ["A separate calculation of its harmonic spectrum, by frozen waves, found no imaginary mode at its own wavevectors."]}, "run_times": {"this_property": ["r²SCAN relaxation in a fixed cell, 3 runs (2 atoms, 1,024 k-points, 1 step): 3 to 5 s each on 4 vCPUs, summing to 11 s.", "r²SCAN DFPT Γ-point phonons with their ground state, 3 runs (2 atoms, 6×6×6 k-mesh): 7 to 12 s each on 4 vCPUs (Intel Xeon), summing to 26 s.", "Together these used 2.5 vCPU-minutes."]}}